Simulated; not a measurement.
{"formula": "PtAl", "space_group": "P2_13", "property": "surface energy and work function", "of": {"face": "(1 1 0)", "termination": "Pt, with PtAl at 0.66 Å beneath it as cut"}, "method": {"name": "r²SCAN on a slab", "program": "dft", "known_error": "In our r²SCAN tests, work functions were 0.2 eV too low on average and up to 0.7 (37 faces of 16 crystals), and five elements' mean surface energies within 21% of measurement; compounds' are untested."}, "notes": ["The surface stress is rough: in our test on one face of a metal, it went from 0.8 to 1.9 N/m with the mesh and the thickness.", "The cut breaks 29.7 Pt–Al (2.60 to 2.63 Å), 23.8 Pt–Pt (3.02 Å) and 11.9 Al–Al (3.02 Å) bonds per nm², for the two new faces together.", "The slab is bare and stoichiometric. A learned potential (PET-OMat) chose its cut and starting positions, from which r²SCAN relaxed it. A reconstruction may have been missed, and no other thickness was tried.", "The values leave out spin–orbit coupling."], "caution": "The crystal's structure or ground state is in some doubt; see the notes after the results.", "values": {"surface_energy_J_per_m2": 2.01, "work_function_eV": 4.78, "tensile_surface_stress_averaged_over_directions_N_per_m": 1.5, "outer_atoms_move_out_from_slab_middle_A": {"Pt": -0.24}}, "structure": {"cell": {"a": 4.879}, "sites": [["Pt", "4a", 0.0951, 0.0951, 0.0951], ["Al", "4a", 0.4059, 0.4059, 0.4059]], "relaxed_in": "r²SCAN", "starting_structure": "a calculated one from the Materials Project", "slab": {"atoms": 24, "thickness_A": 10.3, "surface_cell": {"a": 4.88, "b": 6.9, "gamma": 90.0}}}, "ground_state": {"method": "r²SCAN", "program": "dft", "energy_above_hull_meV_per_atom": 0, "magnetic_order": "none"}, "notes_on_the_results": {"notes": ["Another cut of this face gives 1.9 J/m².", "The remaining notes are on the crystal's structure and ground state.", "Learned potentials relaxed some other structures of this formula and put them higher, and DFT didn't calculate them, so one may still be lower.", "Spin–orbit coupling takes the ground state's density of states at the Fermi level from 0.14 to 0.17 per eV per atom."]}, "run_times": {"this_property": ["The learned potential PET-OMat, first guess at the structure, which DFT may not use (8 atoms): 7 s on 4 vCPUs (AMD EPYC).", "The learned potential PET-OMat, screening and relaxations of candidate slabs, 3 runs (at most 112 atoms): from 35 s (1 face) to 1.7 min (8 faces) on 16 vCPUs (AMD EPYC), summing to 3.4 min.", "r²SCAN relaxation in a fixed cell, 5 runs (cell with vacuum): from 87 s (24 atoms, 48 k-points, 4 steps) to 2.2 min (32 atoms, 36 k-points, 4 steps) on 16 vCPUs, summing to 9.0 min.", "r²SCAN single point, 5 runs (cell with vacuum): from 21 s (32 atoms, 64 k-points) to 42 s (24 atoms, 96 k-points) on 16 vCPUs (AMD EPYC), summing to 2.5 min.", "r²SCAN single point, 3 runs (8 atoms): from 55 s (1,536 k-points) to 1.8 min (1,824 k-points) on 4 vCPUs, summing to 4.2 min.", "Together these used 4.3 vCPU-hours.", "These runs were for 5 cuts of its faces together."]}}